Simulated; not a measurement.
{"title": "Co-reactant's ligand exchange, on β-Si₃N₄(0001) with 6.0 NH₂ and 6.0 NH per nm²: first SiMeCl₃ binds at N–H and loses Cl as HCl; and in this step NH₃ replaces the grafted group's Cl with NH₂, releasing HCl", "sort": "co-reactant's ligand exchange", "process": "Steps of this sort occur in a co-reactant's half-cycle of atomic layer deposition. These molecules and this surface are one of many combinations that were calculated for comparison, and need not be a working process.", "equation": "N–SiMeCl₂* + NH₃ → N–SiMeCl(NH₂)* + HCl", "notation": "A star marks what is bound to the surface. The atoms before a grafted atom count the surface's hydrogens that its ligands have taken, and it may be bonded to more. Me is methyl.", "surface": "β-Si₃N₄(0001) with 6.0 NH₂ and 6.0 NH per nm², carrying the product of N–H* + SiMeCl₃ → N–SiMeCl₂* + HCl. Its Si atom is bonded to one NH of the face's own", "molecules": ["SiMeCl₃, trichloro(methyl)silane", "NH₃, ammonia", "HCl, hydrogen chloride"], "series": [{"series": "on several surfaces: first SiMeCl₃ binds at X–H and loses Cl as HCl; and in this step NH₃ replaces the grafted group's Cl with NH₂, releasing HCl", "what_changes": "the surface", "here": "β-Si₃N₄(0001) with 6.0 NH₂ and 6.0 NH per nm²"}, {"series": "on β-Si₃N₄(0001) with 6.0 NH₂ and 6.0 NH per nm²: first SiMeL₃ binds at N–H and loses L as HL; and in this step NH₃ replaces the grafted group's L with NH₂, releasing HL", "what_changes": "the ligand L", "here": "Cl"}, {"series": "on β-Si₃N₄(0001) with 6.0 NH₂ and 6.0 NH per nm²: first a precursor of Si binds at N–H and loses Cl as HCl; and in this step NH₃ replaces the grafted group's Cl with NH₂, releasing HCl", "what_changes": "the rest of the precursor", "here": "SiMeCl₃"}], "method": {"slab": "The slab was cut from the bulk crystal, with five atomic planes. Its lowest layers are held at the bulk's places, and their cut bonds are capped with H. Its top was annealed with the learned potential PET-MAD-S 1.6, and r²SCAN+rVV10 then chose among several forms. The cell has r²SCAN+rVV10's own lattice constants. The crystal's own narrow channels run straight through the slab, to its held back. For this record DFT relaxed all but the 60 held atoms of the slab's 165 (Si₄₆CH₄₇N₆₉Cl₂), in a periodic cell of 13.16 by 13.16 Å at 120° (1.50 nm²) that is 25 Å high. Any DFT that went into making the slab beforehand, as for its lattice constants, was done in our DFT code, another plane-wave PAW code.", "dft": "Plane-wave PAW DFT in VASP 6.6.1, with a cutoff of 500 eV, the Γ point alone, Gaussian smearing of 0.01 eV and a dipole correction. Each gas is one molecule in a box, at the same cutoff. The PAW datasets are VASP's C_GW_new, Cl_h, H_GW, N_GW_new and Si, whose projectors are applied in real space on slabs. Structures were converged on r²SCAN+rVV10's own forces, to 0.03 eV/Å unless a doubt says otherwise, by our optimiser, in which a learned potential only chooses the next point. Each energy is then a single point from a fresh start, with its total moment held at a whole number. Where a closed shell on a slab had orbitals that polarise easily, or a narrow gap, a start with opposed moments was tried too, and a triplet if that won, if the gap was narrow or, in r²SCAN+rVV10, if one atom had filled and empty levels close together. A molecule with a small gap was tried at other total moments. Other methods began from r²SCAN+rVV10's moments, and on a slab kept an open shell's total. The lowest state is given, and that search can miss a lower one. The values in HSE06-D3(BJ), rev-vdW-DF2 and RPBE are such single points on r²SCAN+rVV10's structures, and not those methods' own minima or saddles. RPBE has no dispersion term, so can put a state that dispersion binds, as it does a large adsorbed molecule, far too high. Short launches in RPBE start each run, seed its spins, and print the charges of r²SCAN+rVV10's orbitals, which they then hold still. Their energies and forces, of which VASP can warn, aren't used.", "search": "Paths were searched with the potential PET-MAD (PET-MAD-S 1.6, learned from r²SCAN without spin), with D3(BJ) added. From 8 choices of reacting atoms it relaxed 217 poses with the bonds half made, tried to climb from 33 of them to saddles, and drove the bonds from 20 other starts, and found 36 paths, repeats included. The choices were of these sorts: at the grafted Si, with the molecule's hydrogen going straight to the Cl; at the grafted Si, with the proton brought to an NH bonded to two Si; at the grafted Si, with the proton brought to an NH₂ bonded to one Si. A second learned potential made 170 further searches for saddles and relaxed 200 poses of the adsorbed gas. 9 of the lowest paths were then tried in DFT. The record gives one that runs downhill from the gas if there is one, and otherwise the lowest, preferring those without side reactions. Each saddle has a negative curvature in DFT, and was followed down on both sides. A lower path, or another reaction altogether, may exist. Any barrier between the gas and the path's start wasn't searched for in DFT.", "clusters": "A value “on a cluster” is the slab's in HSE06-D3(BJ), plus the named method's less HSE06-D3(BJ)'s on CH13Cl2N3Si2, which is cut from each structure around the reacting atoms, with H on its 4 cut bonds. A gas is its own cluster. Those runs are PySCF's, all-electron and scalar-relativistic (X2C), with density fitting and no counterpoise correction. The functionals are in x2c-TZVPPall with added diffuse functions, and the VV10 and rVV10 terms are evaluated on densities that were converged without them. CCSD(T) is on restricted Hartree–Fock orbitals in x2c-TZVPPall, with a frozen core, and without the empty natural orbitals that MP2 and HSE06 hardly fill. MP2 adds those orbitals and the step to x2c-QZVPPall with diffuse functions, without extrapolating. Whatever the cluster leaves out, such as most of a molecule's binding by dispersion, stays the hybrid's. As a test of the cut, the change from r²SCAN+rVV10 to HSE06-D3(BJ) in the barrier differs by 0.02 eV between cluster and slab, or 4% of that value. In six other cases, ωB97M-V's values on a cluster lay a mean 0.07 eV (6%) from its values on the whole slab in our DFT code, mostly binding more, and 0.19 eV (25%) for one adsorption.", "zero_point_terms": "They are harmonic, from the vibrations of 17 atoms at and around the reacting bonds, with all the others held. Each is for r²SCAN+rVV10's own states, and needn't suit a method whose value is between others. DFT's are from central differences of 0.03 Å, which soften the turning of an X–H, so that a free H₂'s or HF's reads up to about 200i cm⁻¹. "}, "known_errors": ["This sort of step missed our check against measurements. Against 4 measured apparent activation energies, of silanes with silica's OH and of water with Al–CH₃, with zero-point terms added, r²SCAN+rVV10 was off by 0.27 eV on average (31% of their mean size), and too low in 2. On the same structures the error was 0.26 eV (30%) in HSE06-D3(BJ), 0.28 eV (33%) in rev-vdW-DF2, 0.48 eV (56%) in RPBE. Of 5 differences over 0.3 eV between those cases, r²SCAN+rVV10 had the right sign in 3, and was off by 0.45 eV (55%) on average. One reference was measured in supercritical CO₂, and one is our slope through two measured rates. No barrier of a metal precursor, or on a nitride, was checked. As a rough test of energies, one molecule's ligand exchanges in r²SCAN+rVV10 released this share of a whole cycle's measured heat, which includes the film's condensation: 72% for Al₂O₃. These checks, and any counts of repeated searches, are from calculations in our DFT code, another code. On our DFT code's structures for 81 cases, VASP's barriers and energies differed from that code's by a mean 0.016 eV in r²SCAN+rVV10 (1.4% of their mean size), by 0.009 eV or less in HSE06-D3(BJ) and RPBE (under 1%), and by 0.031 eV in rev-vdW-DF2 (3%). In the 38 quickest of 64 cases that were repeated whole, r²SCAN+rVV10's values differed by a median 0.013 eV (1%). But three of those searches ended with another path or site, and had values up to fourfold, or 1.5 eV, apart.", "In 97 random steps of this kind, searched with one potential, a second search with twice the tries found a path more than 0.1 eV lower, or one with no barrier, in 16, where barriers averaged 0.9 eV. Three slower ones hadn't ended, and neither search can find a mechanism that wasn't among its routes.", "In our DFT code, a finer k-mesh moved barriers and reaction energies by under 0.01 eV on average (under 1%), and by 0.17 eV at most.", "Energies are electronic ones, extrapolated to no smearing, with no zero-point, thermal or entropy terms and no spin–orbit coupling. They hold for this slab and coverage, and the slab's size wasn't varied for this case."], "reacting_bonds": {"site_and_mechanism": "at the grafted Si, with the proton brought to an NH₂ bonded to one Si (as the search began, since a pair that it drew together doesn't meet on the path)", "bonds_to_form": ["Si159–N166"], "bonds_to_break": ["N166–H167", "Si159–Cl164"], "pairs_that_the_search_drew_together": ["H167–Cl164", "H167–N151"]}, "outcome": "Two saddles were found on the path. The path's largest rise is from the path's end to the products apart.", "values": [{"quantity": "barrier", "definition": "The energy of saddle 2 less that of the adsorbed complex. It's the path's largest rise from a minimum to a later saddle. The path itself starts 0.07 eV above the latter, and no barrier between those two was calculated.", "eV": {"r²SCAN+rVV10": 0.58, "CCSD(T) on a cluster": 0.79, "HSE06-D3(BJ)": 0.62, "rev-vdW-DF2": 0.51, "RPBE": 0.76, "ωB97M-V on a cluster": 0.73}, "agreement": "The slab's 3 methods with dispersion span 0.11 eV, or 19% of r²SCAN+rVV10's value.", "zero_point_term_to_add_eV": {"r²SCAN+rVV10": -0.03}}, {"quantity": "saddle's energy from the gas", "definition": "The energy of saddle 2 less that of the reactants apart. It's negative where the saddle lies below the gas's level.", "eV": {"r²SCAN+rVV10": 0.26, "CCSD(T) on a cluster": 0.52, "HSE06-D3(BJ)": 0.33, "rev-vdW-DF2": 0.26, "RPBE": 0.92, "ωB97M-V on a cluster": 0.45}, "agreement": "The slab's 3 methods with dispersion agree on the sign, and span 0.07 eV, or 27% of r²SCAN+rVV10's value. RPBE, without dispersion, has the same sign as r²SCAN+rVV10.", "zero_point_term_to_add_eV": {"r²SCAN+rVV10": 0.06}}, {"quantity": "reverse barrier", "definition": "The energy of saddle 2 less that of the path's end. It's the largest such rise on the way back from the path's end.", "eV": {"r²SCAN+rVV10": 1.04, "CCSD(T) on a cluster": 1.14, "HSE06-D3(BJ)": 1.09, "rev-vdW-DF2": 0.95, "RPBE": 1.16, "ωB97M-V on a cluster": 1.13}, "agreement": "The slab's 3 methods with dispersion span 0.14 eV, or 13% of r²SCAN+rVV10's value.", "zero_point_term_to_add_eV": {"r²SCAN+rVV10": -0.05}}, {"quantity": "largest rise", "definition": "Each method's own largest rise from one state to a later one, between the reactants and the products, among the states that it calculated. In r²SCAN+rVV10 it's from the path's end to the products apart.", "eV": {"CCSD(T) on a cluster": 1.07, "HSE06-D3(BJ)": 1.26, "rev-vdW-DF2": 1.16, "RPBE": 0.92, "ωB97M-V on a cluster": 1.14}, "zero_point_term_to_add_eV": {"r²SCAN+rVV10": -0.17}}, {"quantity": "adsorption energy", "definition": "The energy of the adsorbed complex less that of the reactants apart. It's negative where the gas binds, before it reacts. Only places near the reacting sites were searched.", "eV": {"r²SCAN+rVV10": -0.32, "CCSD(T) on a cluster": -0.27, "HSE06-D3(BJ)": -0.29, "rev-vdW-DF2": -0.24, "RPBE": 0.16, "ωB97M-V on a cluster": -0.27}, "agreement": "The slab's 3 methods with dispersion agree on the sign, and span 0.08 eV, or 25% of r²SCAN+rVV10's value. RPBE, without dispersion, has the opposite sign to r²SCAN+rVV10.", "zero_point_term_to_add_eV": {"r²SCAN+rVV10": 0.09}}, {"quantity": "reaction energy", "definition": "The energy of the products apart less that of the reactants apart. It's negative where the step releases energy. The surface after was relaxed from this path's end, and may not be in its lowest form.", "eV": {"r²SCAN+rVV10": 0.47, "CCSD(T) on a cluster": 0.44, "HSE06-D3(BJ)": 0.5, "rev-vdW-DF2": 0.47, "RPBE": 0.48, "ωB97M-V on a cluster": 0.46}, "agreement": "The slab's 3 methods with dispersion agree on the sign, and span 0.03 eV, or 6% of r²SCAN+rVV10's value. RPBE, without dispersion, has the same sign as r²SCAN+rVV10.", "zero_point_term_to_add_eV": {"r²SCAN+rVV10": -0.06}}, {"quantity": "reaction energy before anything leaves", "definition": "The energy of the path's end less that of the reactants apart. At the path's end the acid is a salt, with its proton on N151, 3.3 Å from the halide.", "eV": {"r²SCAN+rVV10": -0.77, "CCSD(T) on a cluster": -0.62, "HSE06-D3(BJ)": -0.76, "rev-vdW-DF2": -0.68, "RPBE": -0.23, "ωB97M-V on a cluster": -0.67}, "agreement": "The slab's 3 methods with dispersion agree on the sign, and span 0.09 eV, or 12% of r²SCAN+rVV10's value. RPBE, without dispersion, has the same sign as r²SCAN+rVV10.", "zero_point_term_to_add_eV": {"r²SCAN+rVV10": 0.11}}, {"quantity": "desorption energy of what leaves", "definition": "The energy of the products apart less that of the path's end. It includes the surface's relaxation afterwards, and no barrier to it was searched for. At the path's end the acid is a salt, with its proton on N151, 3.3 Å from the halide.", "eV": {"CCSD(T) on a cluster": 1.07, "HSE06-D3(BJ)": 1.26, "rev-vdW-DF2": 1.16, "RPBE": 0.71, "ωB97M-V on a cluster": 1.14}, "zero_point_term_to_add_eV": {"r²SCAN+rVV10": -0.17}}], "rate_constants": {"about": "log₁₀ of rates in s⁻¹ over one saddle at one site, by harmonic transition-state theory. Each takes its method's energies, and r²SCAN+rVV10's quantum vibrations of the atoms that the zero-point terms cover, with those under 50 cm⁻¹ raised to that. The spread is that of the methods with dispersion. It isn't the whole error, since tunnelling, other paths, anharmonic motion and the other atoms' entropy are left out. None is given where a barrier is too low for the theory, or from a molecule that the method binds by under 3kT. They haven't been checked against measurements, and aren't rates of growth or etching.", "tables": [{"of": "From the gas over saddle 2. It's for a free site and an ideal gas at 1 Torr, and holds while adsorbed molecules mostly desorb again. None is given where they would mostly fill the site. The products lie above this saddle, so the whole step can be far slower.", "rates": [{"celsius": 100, "log10_per_second": {"r²SCAN+rVV10": -2.8, "CCSD(T) on a cluster": -6.3, "HSE06-D3(BJ)": -3.8, "rev-vdW-DF2": -2.8, "RPBE": -11.7, "ωB97M-V on a cluster": -5.4}, "spread_in_decades": 3.5}, {"celsius": 200, "log10_per_second": {"r²SCAN+rVV10": -2.1, "CCSD(T) on a cluster": -4.8, "HSE06-D3(BJ)": -2.8, "rev-vdW-DF2": -2.1, "RPBE": -9.1, "ωB97M-V on a cluster": -4.1}, "spread_in_decades": 2.7}, {"celsius": 300, "log10_per_second": {"r²SCAN+rVV10": -1.6, "CCSD(T) on a cluster": -3.8, "HSE06-D3(BJ)": -2.2, "rev-vdW-DF2": -1.6, "RPBE": -7.3, "ωB97M-V on a cluster": -3.2}, "spread_in_decades": 2.2}, {"celsius": 400, "log10_per_second": {"r²SCAN+rVV10": -1.2, "CCSD(T) on a cluster": -3.1, "HSE06-D3(BJ)": -1.7, "rev-vdW-DF2": -1.2, "RPBE": -6.1, "ωB97M-V on a cluster": -2.6}, "spread_in_decades": 1.9}]}, {"of": "From the adsorbed complex over saddle 2. The molecule can desorb instead, so this doesn't rank gases by how readily they react. The products lie above this saddle, so the whole step can be far slower.", "rates": [{"celsius": 100, "log10_per_second": {"r²SCAN+rVV10": 3.9, "CCSD(T) on a cluster": 1.1, "HSE06-D3(BJ)": 3.4, "rev-vdW-DF2": 4.9, "RPBE": null, "ωB97M-V on a cluster": 2.0}, "spread_in_decades": 3.8}, {"celsius": 200, "log10_per_second": {"r²SCAN+rVV10": 5.4, "CCSD(T) on a cluster": 3.2, "HSE06-D3(BJ)": 4.9, "rev-vdW-DF2": 6.2, "RPBE": null, "ωB97M-V on a cluster": 3.8}, "spread_in_decades": 3.0}, {"celsius": 300, "log10_per_second": {"r²SCAN+rVV10": 6.3, "CCSD(T) on a cluster": 4.5, "HSE06-D3(BJ)": 6.0, "rev-vdW-DF2": 7.0, "RPBE": null, "ωB97M-V on a cluster": 5.0}, "spread_in_decades": 2.5}, {"celsius": 400, "log10_per_second": {"r²SCAN+rVV10": 7.0, "CCSD(T) on a cluster": 5.4, "HSE06-D3(BJ)": 6.7, "rev-vdW-DF2": null, "RPBE": null, "ωB97M-V on a cluster": 5.9}}]}, {"of": "Backwards from the path's end over saddle 2. The molecule can desorb instead, so this doesn't rank gases by how readily they react.", "rates": [{"celsius": 100, "log10_per_second": {"r²SCAN+rVV10": -1.4, "CCSD(T) on a cluster": -2.9, "HSE06-D3(BJ)": -2.2, "rev-vdW-DF2": -0.2, "RPBE": -3.1, "ωB97M-V on a cluster": -2.7}, "spread_in_decades": 2.7}, {"celsius": 200, "log10_per_second": {"r²SCAN+rVV10": 1.4, "CCSD(T) on a cluster": 0.2, "HSE06-D3(BJ)": 0.8, "rev-vdW-DF2": 2.3, "RPBE": 0.1, "ωB97M-V on a cluster": 0.4}, "spread_in_decades": 2.1}, {"celsius": 300, "log10_per_second": {"r²SCAN+rVV10": 3.2, "CCSD(T) on a cluster": 2.2, "HSE06-D3(BJ)": 2.7, "rev-vdW-DF2": 4.0, "RPBE": 2.1, "ωB97M-V on a cluster": 2.4}, "spread_in_decades": 1.8}, {"celsius": 400, "log10_per_second": {"r²SCAN+rVV10": 4.5, "CCSD(T) on a cluster": 3.7, "HSE06-D3(BJ)": 4.1, "rev-vdW-DF2": 5.1, "RPBE": 3.6, "ωB97M-V on a cluster": 3.8}, "spread_in_decades": 1.4}]}]}, "notes": ["A separate search over sites and conformers found no product of this equation alone that lies more than 0.05 eV below this path's.", "HSE06-D3(BJ)'s exact exchange is on VASP's coarser grid (PRECFOCK = Fast). "], "states": {"about": "All of these are r²SCAN+rVV10's, unless a key names another method. An atom's number is its place in the cell, and a bonded neighbour is any atom within about 1.3 times the sum of the covalent radii, which at a saddle can be a mere contact. Energies count from the surface before the step, with any arriving gas far away. An imaginary wavenumber is from DFT's curvature along a direction that the optimiser's model gave, so its size is roughly a lower limit. Stiff vibrations are the harmonic ones above 1300 cm⁻¹, of the atoms around the reacting bonds alone. A slab's gap and edges are those of the whole thin slab at its k-points, surface states and underside included, so they aren't the material's own. Where a molecule has no bound empty level, its LUMO is a state of its box. The dipole is the whole cell's, and is positive where its positive end is on top. Bader's charges are from VASP's smooth valence density, in basins that critic2 found, and in tests lay up to 0.23 e from those of our DFT code (about 6% of Si's, and 10% of H's). ", "in_order": [{"state": "the surface before the step", "is": "a minimum", "lengths_Å": {"Si159–Cl164": 2.08}, "bonded_neighbours_Å": {"N151": "H157 1.01, H154 1.01, Si92 1.72", "Si159": "N134 1.67, C160 1.84, Cl165 2.07, Cl164 2.08", "Cl164": "Si159 2.08"}, "bader_charges_e": {"N151": -1.69, "Si159": 2.92, "Cl164": -0.78}, "gap_eV": {"r²SCAN+rVV10": 3.9, "HSE06-D3(BJ)": 4.39}, "band_edges_from_the_vacuum_eV": {"r²SCAN+rVV10": {"highest_filled": -4.72, "lowest_empty": -0.81}, "HSE06-D3(BJ)": {"highest_filled": -5.33, "lowest_empty": -0.94}}, "dipole_e_Å": 0.36}, {"state": "the arriving gas", "is": "a molecule of NH₃", "lengths_Å": {"N166–H167": 1.01}, "stiff_vibrations_per_cm": [1663, 1665, 3449, 3570, 3574], "bonded_neighbours_Å": {"N166": "H168 1.01, H167 1.01, H169 1.01", "H167": "N166 1.01"}, "bader_charges_e": {"N166": -1.23, "H167": 0.41}, "homo_lumo_gap_eV": {"r²SCAN+rVV10": 6.21, "HSE06-D3(BJ)": 6.75}}, {"state": "the adsorbed complex", "is": "a minimum off the path, the lowest that was found with the gas whole, which may lie at another site", "energy_eV": -0.32, "lengths_Å": {"N166–H167": 1.02, "N166–H138": 2.04, "H169–N151": 2.1}, "bonded_neighbours_Å": {"H138": "N133 1.02", "N151": "H154 1.01, H157 1.02, Si92 1.73", "N166": "H167 1.02, H169 1.02, H168 1.02", "H167": "N166 1.02", "H169": "N166 1.02"}, "bader_charges_e": {"H138": 0.49, "N151": -1.65, "N166": -1.32, "H167": 0.42, "H169": 0.45, "sum over the atoms from the gas": 0.0}, "gap_eV": {"r²SCAN+rVV10": 3.91, "HSE06-D3(BJ)": 4.41}, "dipole_e_Å": 0.36}, {"state": "the path's start", "is": "a minimum", "energy_eV": -0.25, "lengths_Å": {"Si159–N166": 5.89, "N166–H167": 1.02, "Si159–Cl164": 2.07, "H167–Cl164": 5.68, "H167–N151": 4.24}}, {"state": "saddle 1", "is": "a saddle", "energy_eV": 0.2, "lengths_Å": {"Si159–N166": 2.52, "N166–H167": 1.03, "Si159–Cl164": 2.11, "H167–Cl164": 3.11, "H167–N151": 2.03}, "angles_deg": {"H167–N166–Si159": 118, "Cl164–Si159–N166": 76}, "bonded_neighbours_Å": {"N151": "H154 1.02, H157 1.02, Si92 1.74", "Si159": "N134 1.70, C160 1.87, Cl164 2.11, Cl165 2.12", "Cl164": "Si159 2.11", "N166": "H169 1.01, H168 1.02, H167 1.03", "H167": "N166 1.03"}, "bader_charges_e": {"N151": -1.64, "Si159": 2.9, "Cl164": -0.77, "N166": -1.33, "H167": 0.48}, "gap_eV": {"r²SCAN+rVV10": 4.0, "HSE06-D3(BJ)": 4.52}, "dipole_e_Å": 0.11}, {"state": "intermediate 1", "is": "a minimum", "energy_eV": 0.06, "lengths_Å": {"Si159–N166": 2.0, "N166–H167": 1.04, "Si159–Cl164": 2.2, "H167–Cl164": 2.89, "H167–N151": 1.97}}, {"state": "saddle 2", "is": "a saddle", "energy_eV": 0.26, "lengths_Å": {"Si159–N166": 1.84, "N166–H167": 1.31, "Si159–Cl164": 2.29, "H167–Cl164": 2.85, "H167–N151": 1.34}, "angles_deg": {"H167–N166–Si159": 116, "Cl164–Si159–N166": 82}, "imaginary_wavenumber_per_cm": 975, "bonded_neighbours_Å": {"N151": "H157 1.02, H154 1.03, H167 1.34, Si92 1.80", "Si159": "N134 1.72, N166 1.84, C160 1.87, Cl164 2.29, Cl165 2.40", "Cl164": "Si159 2.29", "N166": "H169 1.02, H168 1.02, H167 1.31, Si159 1.84", "H167": "N166 1.31, N151 1.34"}, "bader_charges_e": {"N151": -1.59, "Si159": 2.88, "Cl164": -0.78, "N166": -1.53, "H167": 0.51}, "gap_eV": {"r²SCAN+rVV10": 4.02, "HSE06-D3(BJ)": 4.55}, "dipole_e_Å": 0.03}, {"state": "the path's end", "is": "a minimum", "energy_eV": -0.77, "lengths_Å": {"Si159–N166": 1.73, "N166–H167": 2.11, "Si159–Cl164": 4.53, "H167–Cl164": 3.28, "H167–N151": 1.03}, "bonded_neighbours_Å": {"N151": "H167 1.03, H154 1.03, H157 1.07, Si92 1.81", "Si159": "N134 1.71, N166 1.73, C160 1.85, Cl165 2.09", "Cl164": "none", "N166": "H168 1.01, H169 1.03, Si159 1.73", "H167": "N151 1.03"}, "bader_charges_e": {"N151": -1.63, "Si159": 2.98, "Cl164": -0.78, "N166": -1.69, "H167": 0.51}, "gap_eV": {"r²SCAN+rVV10": 4.29, "HSE06-D3(BJ)": 4.86}, "dipole_e_Å": -0.31}, {"state": "the surface after the step", "is": "a minimum", "lengths_Å": {"Si159–N166": 1.71}, "bonded_neighbours_Å": {"N151": "H154 1.01, H157 1.01, Si92 1.72", "Si159": "N134 1.69, N166 1.71, C160 1.85, Cl165 2.11", "N166": "H168 1.01, H169 1.01, Si159 1.71"}, "bader_charges_e": {"N151": -1.7, "Si159": 2.98, "N166": -1.65}, "gap_eV": {"r²SCAN+rVV10": 3.8, "HSE06-D3(BJ)": 4.27}, "band_edges_from_the_vacuum_eV": {"r²SCAN+rVV10": {"highest_filled": -4.51, "lowest_empty": -0.71}, "HSE06-D3(BJ)": {"highest_filled": -5.12, "lowest_empty": -0.85}}, "dipole_e_Å": 0.53}, {"state": "the leaving gas", "is": "a molecule of HCl", "lengths_Å": {"H167–Cl164": 1.28}, "stiff_vibrations_per_cm": [2974], "bonded_neighbours_Å": {"Cl164": "H167 1.28", "H167": "Cl164 1.28"}, "bader_charges_e": {"Cl164": -0.29, "H167": 0.29}, "homo_lumo_gap_eV": {"r²SCAN+rVV10": 7.8, "HSE06-D3(BJ)": 8.31}}]}, "structures": {"about": "Positions in Å of the reacting groups and the atoms that hold them, with the vacuum along +z. The slab is periodic in its plane, so two bonded atoms may be printed a cell apart. The minima and saddles are r²SCAN+rVV10's.", "the path's start": "Si92 7.72 1.37 13.03; N134 8.57 -2.52 14.38; N151 6.72 1.29 14.43; H154 6.08 2.05 14.60; H157 7.21 1.01 15.27; Si159 8.65 -2.46 16.06; C160 10.03 -3.47 16.73; Cl164 8.84 -0.52 16.75; Cl165 6.89 -3.15 16.93; N166 2.96 -1.12 16.76; H167 3.20 -0.46 16.02; H168 2.46 -0.59 17.47; H169 3.84 -1.40 17.18", "saddle 1": "Si92 7.74 1.38 13.01; N134 8.50 -2.51 14.42; N151 6.77 1.43 14.46; H154 6.06 2.15 14.44; H157 7.38 1.59 15.26; Si159 8.66 -2.47 16.11; C160 10.19 -3.50 16.45; Cl164 9.31 -0.67 16.99; Cl165 7.30 -3.66 17.22; N166 6.58 -1.06 16.20; H167 6.55 -0.21 15.63; H168 5.70 -1.55 16.04; H169 6.58 -0.78 17.17", "saddle 2": "Si92 7.75 1.33 12.98; N134 8.53 -2.36 14.53; N151 6.81 1.33 14.52; H154 5.92 1.82 14.37; H157 7.35 1.87 15.19; Si159 8.08 -1.93 16.13; C160 9.11 -2.78 17.45; Cl164 9.14 0.03 16.67; Cl165 6.50 -3.69 16.51; N166 6.62 -0.81 16.05; H167 6.70 0.19 15.21; H168 5.75 -1.34 15.91; H169 6.52 -0.33 16.94", "the path's end": "Si92 7.77 1.34 12.95; N134 8.52 -2.49 14.43; N151 6.75 1.48 14.44; H154 5.89 2.00 14.21; H157 7.35 1.99 15.17; Si159 8.47 -2.04 16.07; C160 10.16 -1.83 16.78; Cl164 8.73 2.47 16.45; Cl165 7.51 -3.63 17.03; N166 7.46 -0.66 16.34; H167 6.56 0.58 14.88; H168 6.75 -0.80 17.06; H169 7.96 0.21 16.56"}, "run_times": ["search for the lowest product with the learned potential PET-MAD and D3(BJ), 2 runs (167 to 169 atoms): 571 to 636 s each on 16 vCPUs (AMD EPYC).", "first guesses at the step's saddles with the learned potential PET-MAD and D3(BJ), 2 runs (167 to 169 atoms): 489 to 1,145 s each on 16 vCPUs (AMD EPYC, Intel Xeon).", "relaxations with a learned potential, and not DFT, 3 runs (165 to 169 atoms): 19 to 54 s each on one shared H100.", "checks of the proposed structures with the learned potential PET-MAD and D3(BJ), 3 runs (167 to 169 atoms): 52 to 2,142 s each on 8 vCPUs (AMD EPYC).", "search for the step's paths with the learned potential PET-MAD and D3(BJ) (169 atoms): 16,376 s on 16 vCPUs (AMD EPYC).", "searches for saddles and their ends with a learned potential, and not DFT, 3 runs (169 atoms): 27 to 514 s each on one shared H100.", "single points of a molecule or a capped cluster in HSE06-D3(BJ), ωB97M-V, r²SCAN+rVV10, in a triple-zeta basis, in PySCF, 8 runs (2 to 21 atoms): 6 to 160 s each on 8 vCPUs (Intel Xeon).", "CCSD(T) of a molecule or a capped cluster in a triple-zeta basis, with MP2 in a quadruple-zeta one, in PySCF, 6 runs (17 to 21 atoms): 221 to 663 s each on 16 vCPUs (AMD EPYC, Intel Xeon).", "CCSD(T) of a molecule or a capped cluster in a triple-zeta basis, with MP2 in a quadruple-zeta one, in PySCF, 2 runs (2 to 4 atoms): 5 to 7 s each on 8 vCPUs (Intel Xeon)."]}